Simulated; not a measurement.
{"formula": "TeO2", "space_group": "C2", "property": "electric field gradients and quadrupole couplings", "method": {"name": "r²SCAN", "program": "dft", "known_error": "In our tests on 74 crystals, 83 quadrupole couplings of various elements lay typically 10% from the measured ones, and within 25% four times in five, though small ones can be far off."}, "notes": ["The gradients are for atoms at rest. Vzz is the tensor's principal value of largest size. A coupling is the size of eQVzz/h, for the isotope's tabulated quadrupole moment Q (Stone, IAEA, INDC(NDS)-0833, 2021). A site's number counts its element's sites in the structure's order.", "Spin–orbit coupling is left out, which can move the gradients at and beside Te. In our tests it moved some heavy elements' by next to nothing, and Bi's in Bi₂Se₃ by over half.", "The remaining notes are on the crystal's structure and ground state.", "The gap in r²SCAN is typically 20 to 30% too narrow, by our tests."], "caution": "Some of these results are doubtful; see the notes after them.", "values": {"sites": {"Te": {"Vzz_1e21_V_per_m2": -50.4, "asymmetry": 0.26}, "O1": {"Vzz_1e21_V_per_m2": 9.91, "asymmetry": 0.75, "Vzz_axis": "at 30° to its shortest bond (to Te)", "isotope": "17O", "quadrupole_coupling_size_MHz": 6.13, "highest_NQR_line_MHz": 1.69}, "O2": {"Vzz_1e21_V_per_m2": -12.1, "asymmetry": 0.96, "Vzz_axis": "at 90° to its shortest bond (to Te)", "isotope": "17O", "quadrupole_coupling_size_MHz": 7.46, "highest_NQR_line_MHz": 1.99}, "O3": {"Vzz_1e21_V_per_m2": 10.9, "asymmetry": 0.51, "Vzz_axis": "towards a neighbouring Te", "isotope": "17O", "quadrupole_coupling_size_MHz": 6.74, "highest_NQR_line_MHz": 1.93}}}, "structure": {"cell": {"a": 7.683, "b": 4.657, "c": 5.363, "beta": 95.55}, "sites": [["Te", "4c", 0.1365, 0, 0.2728], ["O", "2a", 0, 0.7901, 0], ["O", "2b", 0, 0.7952, 0.5], ["O", "4c", 0.1959, 0.214, 0.6871]], "relaxed_in": "r²SCAN", "starting_structure": "a calculated one from the Alexandria database"}, "ground_state": {"method": "r²SCAN", "program": "dft", "energy_above_hull_meV_per_atom": 35, "magnetic_order": "none"}, "notes_on_the_results": {"notes": ["By Löwdin's projections, O1's p orbital along the axis of Vzz holds 1.47 electrons, and the two across it 1.78 each on average; O2's p orbital along the axis of Vzz holds 1.87 electrons, and the two across it 1.56 each on average; O3's p orbital along the axis of Vzz holds 1.47 electrons, and the two across it 1.79 each on average. These counts move charge from anions to cations, so they compare only between sites with like neighbours, and to about 0.03 electron. In our tests such counts followed large changes of a gradient, but not always those of about 10%.", "Where the asymmetry is near 1, Vzz's sign and axis say little.", "The remaining notes are on the crystal's structure and ground state.", "The crystal lies 35 meV per atom above another structure of this formula, a measured one (COD 1520934) in space group P2_12_12_1.", "Another structure of this formula, a measured one (COD 1530871) in space group P4_32_12, lies 34 meV per atom below the crystal."]}, "run_times": {"this_property": ["r²SCAN single point with electric field gradients (6 atoms, 384 k-points): 15 s on 4 vCPUs (AMD EPYC).", "r²SCAN single point (6 atoms, 384 k-points): 18 s on 4 vCPUs (AMD EPYC).", "Together these used 2.2 vCPU-minutes."]}}